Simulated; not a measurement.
{"formula": "Ca2Mg5As3N2", "space_group": "I4/mmm", "property": "plasma frequency and Fermi velocity", "method": {"name": "r²SCAN", "program": "The DFT code and BoltzTraP2 26.3.1", "known_error": "In our tests on 28 metals, its plasma frequencies missed the measured ones by 13% in the median and were mostly too high, most of all in the magnets Fe and FeSn, at 1.7 and 2.6 times the measured."}, "notes": ["BoltzTraP2 interpolated the bands from 641 irreducible k-points. The sums over the Fermi surface are at 300 K, without spin–orbit coupling. The plasma frequency is Drude's, unscreened. All electrons are taken to have one mean free path λ, which isn't calculated. Correlations that make electrons heavier are left out."], "values": {"plasma_frequency_eV": 2.18, "rms_fermi_velocity_1e5_m_per_s": 3.15, "resistivity_times_mean_free_path_1e-16_ohm_m2": 34.0, "lowest_plasma_frequency_eV": 1.56, "highest_plasma_frequency_eV": 2.43, "resistivity_times_mean_free_path_along_best_axis_1e-16_ohm_m2": 27.5, "resistivity_times_mean_free_path_along_worst_axis_1e-16_ohm_m2": 64.5}, "structure": {"cell": {"a": 4.221, "c": 23.569}, "sites": [["Ca", "4e", 0, 0, 0.1943], ["Mg", "2a", 0, 0, 0], ["Mg", "8g", 0, 0.5, 0.0912], ["As", "2b", 0, 0, 0.5], ["As", "4e", 0, 0, 0.3243], ["N", "4e", 0, 0, 0.0883]], "relaxed_in": "r²SCAN", "starting_structure": "a calculated one from the Alexandria database"}, "ground_state": {"method": "r²SCAN", "program": "dft", "energy_above_hull_meV_per_atom": 55, "magnetic_order": "none"}, "notes_on_the_results": {"notes": ["The plasma frequency is 2.43 eV in the ab plane and 1.56 along c, with a root mean square of 2.18. On their own k-mesh, these sums have 0.32 states per eV and atom at the Fermi level.", "The resistivity times λ is 27.5 × 10⁻¹⁶ Ω m² in the ab plane and 64.5 along c, with a harmonic mean of 34.0."]}, "run_times": {"this_property": ["r²SCAN single point with band energies (12 atoms, 200 k-points, bands at 51 k-points): 17 s on 4 vCPUs (Intel Xeon).", "r²SCAN single point with band energies, 6 runs (12 atoms, 200 k-points): from 8 s (bands at 106 k-points) to 16 s (bands at 641 k-points) on 16 vCPUs, summing to 66 s.", "BoltzTraP2, band interpolation and Boltzmann transport, 4 runs (12 atoms, 7 bands): from 3 s (51 irreducible k-points) to 5 s (641 irreducible k-points) on 4 vCPUs (AMD EPYC), summing to 14 s.", "Together these used 20 vCPU-minutes."]}}